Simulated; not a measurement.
{"formula": "Ga(IO3)3", "space_group": "P6_3", "property": "Bader charges", "method": {"name": "r²SCAN, with Bader's analysis of the density", "program": "our DFT code", "known_error": "In our tests on over 100 crystals, our DFT code's and VASP's mean charges of an element differed by 0.01 e in the median, and by about 0.3 e at most, in perchlorates, where our DFT code's match a calculation with all the electrons."}, "notes": ["Sites are numbered by element in the order of the structure's list, and are given only where an element's atoms differ by 0.05 e or more.", "A Bader charge is not an oxidation state: in a salt it's usually smaller, and in an alloy it also counts how the atoms share the space.", "Our own script averages the atoms' charges, and gives any maximum of the density on a bond between two like atoms of a non-metal or metalloid to those atoms.", "The values leave out spin–orbit coupling.", "The remaining notes are on the crystal's structure and ground state.", "The gap in r²SCAN is typically 20 to 30% too narrow, by our tests."], "values": {"mean_charges_e": {"Ga": 2.08, "I": 2.72, "O": -1.14}, "charges_of_unlike_sites_e": {"O1": -1.08, "O2": -1.19, "O3": -1.15}, "mean_basin_volumes_Å3": {"Ga": 6.9, "I": 16.4, "O": 15.0}}, "structure": {"cell": {"a": 9.128, "c": 5.308}, "sites": [["Ga", "2b", "1/3", "2/3", 0], ["I", "6c", 0.0226, 0.3364, 0.642], ["O", "6c", 0.0482, 0.2207, 0.8928], ["O", "6c", 0.127, 0.5498, 0.7894], ["O", "6c", 0.1915, 0.7128, 0.2283]], "relaxed_in": "r²SCAN", "starting_structure": "a measured one from the Crystallography Open Database"}, "ground_state": {"method": "r²SCAN", "program": "our DFT code", "energy_above_hull_meV_per_atom": 0, "magnetic_order": "none"}, "run_times": {"this_property": ["Our DFT code, r²SCAN single point with Bader charges (26 atoms, 112 k-points): 43 s on 4 vCPUs (AMD EPYC)."]}}